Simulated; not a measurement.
{"formula": "Ba2Ag2In", "space_group": "C2/m", "property": "plasma frequency and Fermi velocity", "method": {"name": "r²SCAN", "program": "The DFT code and BoltzTraP2 26.3.1", "known_error": "In our tests on 28 metals, its plasma frequencies missed the measured ones by 13% in the median and were mostly too high, most of all in the magnets Fe and FeSn, at 1.7 and 2.6 times the measured."}, "notes": ["BoltzTraP2 interpolated the bands from 468 irreducible k-points. The sums over the Fermi surface are at 300 K, without spin–orbit coupling. The plasma frequency is Drude's, unscreened. All electrons are taken to have one mean free path λ, which isn't calculated. Correlations that make electrons heavier are left out."], "structure": {"cell": {"a": 13.107, "b": 4.824, "c": 11.887, "beta": 118.43}, "sites": [["Ba", "4i", -0.0022, 0, 0.3269], ["Ba", "4i", 0.1893, 0, 0.1269], ["Ag", "4i", 0.3717, 0, 0.4493], ["Ag", "4i", 0.49, 0, 0.1134], ["In", "4i", 0.2681, 0, 0.6167]], "relaxed_in": "r²SCAN", "starting_structure": "a calculated one from the Alexandria database"}, "values": {"plasma_frequency_eV": 2.5, "rms_fermi_velocity_1e5_m_per_s": 3.9, "resistivity_times_mean_free_path_1e-16_ohm_m2": 33.2, "lowest_plasma_frequency_eV": 1.86, "highest_plasma_frequency_eV": 2.88, "resistivity_times_mean_free_path_along_best_axis_1e-16_ohm_m2": 25.2, "resistivity_times_mean_free_path_along_worst_axis_1e-16_ohm_m2": 60.1}, "ground_state": {"method": "r²SCAN", "program": "dft", "energy_above_hull_meV_per_atom": 64, "magnetic_order": "none"}, "notes_on_the_results": {"notes": ["The plasma frequency is 2.88 eV at 17° from the normal to the bc plane, 2.63 along b and 1.86 at 17° from c, with a root mean square of 2.50. On their own k-mesh, these sums have 0.52 states per eV and atom at the Fermi level.", "The resistivity times λ is 25.2 × 10⁻¹⁶ Ω m² at 14° from the normal to the bc plane, 29.4 along b and 60.1 at 14° from c, with a harmonic mean of 33.2.", "The remaining notes are on the crystal's structure and ground state.", "Another structure of this formula, one from Alexandria in space group Immm, lies 35 meV per atom below the crystal."]}, "run_times": {"this_property": ["r²SCAN single point with band energies, 5 runs (10 atoms, 144 k-points): from 11 s (bands at 72 k-points) to 79 s (bands at 468 k-points) on 16 vCPUs, summing to 3.4 min.", "BoltzTraP2, band interpolation and Boltzmann transport, 3 runs (10 atoms, 6 bands): from 3 s (72 irreducible k-points) to 3 s (468 irreducible k-points) on 4 vCPUs (AMD EPYC), summing to 9 s.", "Together these used 56 vCPU-minutes."]}}